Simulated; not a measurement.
{"formula": "Lu6Fe23", "space_group": "Fm-3m", "property": "orbital make-up of the electronic states", "method": {"name": "r²SCAN, with Löwdin's projections of the states", "program": "our DFT code", "known_error": "In our tests on 61 crystals, our DFT code and VASP agreed within 0.05 eV on a centre and 1 point on a share nine times in ten, but another choice of orbitals often changes a share by 10 to 60% of itself, and typically moves a centre by 0.1 eV, or by 0.3 for an early metal's d and 0.7 for a metal's p."}, "notes": ["Our DFT code projects the states on free atoms' orbitals, made orthogonal by Löwdin's method, and our own script averages over energy, so counts and shares are approximate.", "A shell's centre is the mean energy of the middle 80% of its filled states, over all its element's atoms, and its marks are the means around their 10% and 90% points. Its count includes its share of the bonds, so a formally empty shell has one too.", "Energies are from the Fermi level, and states are counted down to −12 eV, or −17 for Lu 5d. A shell may have gaps between its marks, so its centre is a mean and needn't be a level. Weight in a distant band can pull a mark far out, and the centre too.", "Densities of states are of both spins, and are converged to about 5%, except beside narrow peaks and in dips. Those at the Fermi level are averaged over about 0.1 eV, so beside a steep edge they take in its tail.", "The rest of the states lies in shells that aren't named, such as most elements' outer s, or in no orbital, as between the atoms. Most metals' empty p shells aren't projected on, so their neighbours' counts and shares take in part of that weight.", "The d shell of Lu is wide enough to take in part of the neighbours' states, so its weight in the filled states and at the Fermi level can be too high.", "r²SCAN puts Lu's filled 4f levels too high, so their centre is too shallow.", "These states are calculated without spin–orbit coupling, which would split Lu 4f.", "The remaining notes are on the crystal's structure and ground state.", "r²SCAN can give a metal moments that are too large, or that the real one lacks, and can choose the wrong order."], "values": {"filled_shells": {"Lu 5d": {"electrons_per_atom": 2.4, "centre_eV": -2.03, "lower_mark_eV": -4.6, "upper_mark_eV": -0.4}, "Lu 4f": {"electrons_per_atom": 14.0, "centre_eV": -4.17, "lower_mark_eV": -4.2, "upper_mark_eV": -4.1}, "Fe 3d": {"electrons_per_atom": 6.7, "centre_eV": -2.39, "lower_mark_eV": -4.3, "upper_mark_eV": -0.8}}, "states_at_the_fermi_level_per_eV_per_atom": 0.33, "mean_states_per_eV_per_atom_in_ranges_from_the_fermi_level": {"−1.5 to 0 eV": 1.36, "−0.3 to 0 eV": 0.49, "0 to 0.3 eV": 0.39, "0 to 1.5 eV": 0.72}, "shares_at_the_fermi_level_percent": {"Fe 3d": 51, "Lu 5d": 22, "the rest": 27}, "states_at_the_fermi_level_per_eV_per_atom_of_its_element": {"Lu 5d": 0.35, "Lu 4f": 0.003, "Fe 3d": 0.21}}, "structure": {"cell": {"a": 11.934}, "sites": [["Lu", "24e", 0.2914, 0, 0], ["Fe", "4a", 0, 0, 0], ["Fe", "24d", 0, 0.25, 0.25], ["Fe", "32f", 0.1217, 0.1217, 0.1217], ["Fe", "32f", 0.3252, 0.3252, 0.3252]], "relaxed_in": "r²SCAN", "starting_structure": "a calculated one from the Materials Project"}, "ground_state": {"method": "r²SCAN", "program": "our DFT code", "energy_above_hull_meV_per_atom": 0, "magnetic_order": "ferromagnetic"}, "notes_on_the_results": {"notes": ["Within 1.5 eV of the Fermi level the density of states, per eV and atom and averaged over about 0.1 eV, is highest (1.97) at −1.15 eV. Within 1.5 eV of the Fermi level it is lowest (0.32) at +0.05 eV."]}, "run_times": {"this_property": ["Our DFT code, r²SCAN single point with density of states (29 atoms, 5×5×5 k-mesh, 10×10×10 k-mesh for the density of states, spin-polarised): 97 s on 16 vCPUs (AMD EPYC)."]}}